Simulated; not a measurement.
{"formula": "BaLa2PtO5", "space_group": "P4/mbm", "property": "elastic stiffness", "method": {"name": "r²SCAN, from the stresses under strains of about 1% with the atoms relaxed, at 0 K", "program": "dft", "known_error": "In our tests of r²SCAN on semiconductors and insulators without moments, the bulk modulus was typically 6% from the measured one (167 crystals), and the shear modulus 4%, mostly too high (57)."}, "notes": ["The constants are the independent ones, in Voigt's notation, with x along a and y in the plane of a and b.", "The first three moduli are a polycrystal's, as Hill's means of Reuss's and Voigt's bounds, and they give the sound speeds and the Debye temperature. The hydrostatic bulk modulus is a single crystal's, in the limit of zero pressure. The minimum conductivity is Cahill's estimate of what vibrations alone would carry in the same solid fully disordered, at high temperature, and isn't the crystal's.", "An elastically stable crystal can still have unstable vibrations.", "The values leave out spin–orbit coupling.", "The remaining notes are on the crystal's structure and ground state.", "In our tests on compounds of Rh, Ir, Pd, Pt or Au with oxygen or a halogen, the gap in r²SCAN was typically 30 to 50% narrower than HSE06's, which may itself be too wide.", "With spin–orbit coupling a gap in r²SCAN is usually too narrow, so it needn't be nearer the real one than the gap without."], "structure": {"cell": {"a": 6.908, "c": 5.945}, "sites": [["Ba", "2a", 0, 0, 0], ["La", "4h", 0.1753, 0.6753, 0.5], ["Pt", "2d", 0, 0.5, 0], ["O", "2b", 0, 0, 0.5], ["O", "8k", 0.3586, 0.8586, 0.2464]], "relaxed_in": "r²SCAN", "starting_structure": "a measured one from the Crystallography Open Database"}, "values": {"bulk_modulus_GPa": 125, "shear_modulus_GPa": 50.3, "young_modulus_GPa": 133, "poisson_ratio": 0.32, "elastically_stable": true, "elastic_constants_GPa": {"C11": 187, "C12": 102, "C13": 82.1, "C33": 222, "C44": 42.6, "C66": 61.8}, "density_g_per_cm3": 8.08, "hydrostatic_bulk_modulus_GPa": 125, "bulk_modulus_bounds_GPa": [125, 125], "shear_modulus_bounds_GPa": [49.2, 51.3], "universal_anisotropy_index": 0.22, "bulk_over_shear_modulus": 2.49, "young_moduli_along_x_y_z_GPa": [123, 123, 175], "linear_compressibilities_along_x_y_z_per_TPa": [2.77, 2.77, 2.46], "longitudinal_sound_speed_km_per_s": 4.88, "transverse_sound_speed_km_per_s": 2.49, "mean_sound_speed_km_per_s": 2.79, "debye_temperature_K": 332, "minimum_lattice_thermal_conductivity_W_per_m_K": 0.87}, "ground_state": {"method": "r²SCAN", "program": "dft", "energy_above_hull_meV_per_atom": 0, "magnetic_order": "none"}, "run_times": {"this_property": ["r²SCAN relaxation in a fixed cell for the elastic constants, 5 runs (18 atoms, 72 k-points): from 7 s (1 step) to 16 s (4 steps) on 16 vCPUs (AMD EPYC), summing to 64 s."]}}